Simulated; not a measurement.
{"formula": "Cu2ZrTeSe2", "space_group": "C2/m", "property": "Bader charges", "method": {"name": "r²SCAN, with Bader's analysis of the density", "program": "our DFT code", "known_error": "In our tests on over 100 crystals, our DFT code's and VASP's mean charges of an element differed by 0.01 e in the median, and by about 0.3 e at most, in perchlorates, where our DFT code's match a calculation with all the electrons."}, "notes": ["Sites are numbered by element in the order of the structure's list, and are given only where an element's atoms differ by 0.05 e or more.", "A Bader charge is not an oxidation state: in a salt it's usually smaller, and in an alloy it also counts how the atoms share the space.", "Our own script averages the atoms' charges, and gives any maximum of the density on a bond between two like atoms of a non-metal or metalloid to those atoms.", "The values leave out spin–orbit coupling.", "The remaining notes are on the crystal's structure and ground state.", "r²SCAN puts Cu's and Ag's filled d levels too high, so such a compound's gap is typically 0.6 to 1.1 eV too narrow, and can close."], "values": {"mean_charges_e": {"Cu": 0.26, "Zr": 1.86, "Te": -0.75, "Se": -0.81}, "charges_of_unlike_sites_e": {"Cu1": 0.32, "Cu2": 0.2, "Se1": -0.9, "Se2": -0.73}, "mean_basin_volumes_Å3": {"Cu": 14.5, "Zr": 14.2, "Te": 33.1, "Se": 32.4}}, "structure": {"cell": {"a": 19.928, "b": 3.979, "c": 7.238, "beta": 100.6}, "sites": [["Cu", "4i", 0.0475, 0, 0.1553], ["Cu", "4i", 0.2877, 0, 0.5779], ["Zr", "4i", 0.3598, 0, 0.9583], ["Te", "4i", 0.2505, 0, 0.2188], ["Se", "4i", 0.077, 0, 0.8388], ["Se", "4i", 0.4124, 0, 0.662]], "relaxed_in": "r²SCAN", "starting_structure": "a calculated one from the Open Quantum Materials Database"}, "ground_state": {"method": "r²SCAN", "program": "our DFT code", "energy_above_hull_meV_per_atom": 24, "magnetic_order": "none"}, "run_times": {"this_property": ["Our DFT code, r²SCAN single point with Bader charges (12 atoms, 150 k-points): 49 s on 4 vCPUs (AMD EPYC)."]}}